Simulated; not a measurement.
{"formula": "WTe2", "space_group": "P6_3/mmc", "property": "point defect", "of": {"defect": "V on W's site"}, "method": {"name": "HSE06 supercell at one k-point, with the atoms held where r²SCAN+rVV10 left them after a search in PBEsol, and corrected for its size", "program": "VASP 6.6.1, with our DFT code for the band gap and the permittivities, our DFT code for the step to the valence-band top, and pydefect 0.10.1 for the correction", "known_error": "Twelve levels of V to Ni in five semiconductors, none an oxide or halide, lay 0.2 eV too near the valence band on average and up to 0.75. Any check of this hybrid's levels against measurement, here or in the notes, used r²SCAN's step from the supercell's highest filled level to the valence-band top. None was repeated with the hybrid's own step, which is used here. That step is calculated in our DFT code, and is taken to be the same in VASP."}, "notes": ["Charges from +2 to −1 were calculated, in a supercell of 54 atoms whose images lie 10.6 Å apart. There, at one mean-value k-point, away from Γ, VASP relaxed 18 defect structures with PBEsol, and then, with r²SCAN+rVV10, the best at each charge that the defect held. A relaxation stops, often at its first step in the second functional, once it is predicted to gain under 4 meV more in the first or 8 meV in the second, and that gain is counted. One that runs out of steps may have up to 50 meV left. The size correction (after Kumagai and Oba) uses a static permittivity of 8.3 to 18.5 by axis.", "Where V has a partly filled d or f shell, its levels are less sure, since its structures and spins come from semilocal functionals, and a hybrid too can misplace such a shell.", "Only the nearest neighbours are listed, so longer bonds may be left out.", "The remaining notes are on the crystal's structure and ground state.", "A real form can lie above another if it is made at high pressure or temperature. DFT can also misrank two forms, as r²SCAN puts rutile above anatase, and hcp Co above bcc.", "Without spin–orbit coupling, a narrow gap in r²SCAN+rVV10 of a compound of Sb, Te, Hg or Tl can be too wide as well as too narrow.", "With spin–orbit coupling a gap in r²SCAN+rVV10 is usually too narrow, so it needn't be nearer the real one than the gap without."], "caution": "The crystal's structure or ground state is in some doubt; see the notes after the results.", "values": {"host_band_gap_eV": 1.24, "stable_charges": [0, -1], "transition_levels": [{"charges": "0/-1", "above_valence_band_eV": 0.4, "below_conduction_band_eV": 0.84}]}, "structure": {"cell": {"a": 3.539, "c": 14.212}, "sites": [["W", "2c", "1/3", "2/3", 0.25], ["Te", "4f", "1/3", "2/3", 0.6234]], "relaxed_in": "r²SCAN+rVV10", "starting_structure": "a calculated one from the Materials Project"}, "ground_state": {"method": "r²SCAN+rVV10", "program": "our DFT code", "energy_above_hull_meV_per_atom": 30, "magnetic_order": "none"}, "notes_on_the_results": {"notes": ["VASP then ran HSE06 on three of the defect's structures and on the perfect cell, with the atoms held. Those are the states that were stable in r²SCAN or might become so, with any other spin that lay lowest in PBEsol but that neither of the two could hold, and the hybrid hasn't tested any other charge. The valence-band top is the perfect cell's highest level, moved by HSE06's own step from its k-point to the true top, and the gap of 1.2 eV is HSE06's by our DFT code. These values leave out spin–orbit coupling, which narrows the ground state's gap by 0.19 eV. The step from the perfect cell's highest filled level to the valence-band top is 0.22 eV, by two HSE06 runs in our DFT code on r²SCAN+rVV10's structures: the perfect supercell at its one k-point, and the crystal's own cell on a k-mesh. Having only one k-point shifts that level, usually downwards through the exact exchange, and counting the step from it cancels that error.", "As the Fermi level rises through the gap, the defect's charge goes from 0 to −1. (0/−1) lies 0.40 eV above the valence-band top and 0.84 eV below the conduction-band bottom. No positive state was found to be stable in the gap (though the crossing (+1/0) lies only 0.09 eV inside the valence band).", "Counting from the valence-band top, the study from r²SCAN+rVV10's energies, in the same gap, has (0/−1) at 0.33 eV.", "At a charge of 0, with one unpaired electron and 62% of the atoms' spin on one V, it has 6 Te at 2.68 Å, where W had 6 Te at 2.72 Å. At a charge of −1, it has 6 Te at 2.67 Å, where W had 6 Te at 2.72 Å.", "The remaining notes are on the crystal's structure and ground state.", "The crystal lies 30 meV per atom above another structure of this formula, one from the Materials Project in space group Pmn2_1."]}, "run_times": {"this_property": ["Our DFT code, r²SCAN single point, 2 runs (6 atoms): 4 s (98 k-points) and 4 s (363 k-points) on 4 vCPUs (AMD EPYC 9R45).", "Our DFT code, r²SCAN single point with band energies, 4 runs (6 atoms): from 4 s (98 k-points, bands at 24 k-points) to 9 s (128 k-points, bands at 4 k-points) on 4 vCPUs, summing to 25 s.", "Our DFT code, HSE06 single point with band energies (6 atoms, 128 k-points, bands at 2 k-points): 77 s on 16 vCPUs (Intel Xeon).", "Our DFT code, r²SCAN DFPT Γ-point phonons, permittivity and Born charges with their ground state (6 atoms, 243 k-points, further k-points of its own for the field's response): 71 s on 4 vCPUs (AMD EPYC 9R45).", "pydefect, finite-size charge corrections, 26 runs: 2 to 4 s each on 4 vCPUs (Intel Xeon), summing to 63 s.", "Our DFT code, HSE06 single point of the perfect supercell for the step to the valence-band top (54 atoms, 1 k-point): 17 s on 16 vCPUs (Intel Xeon).", "Our DFT code, HSE06 single point with band edges for the step to the valence-band top (6 atoms, 128 k-points): 6 s on 16 vCPUs (Intel Xeon).", "Its runs, timed or not, include those on the perfect crystal, and the semilocal search for the defect's structures."]}}